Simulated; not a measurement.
{"material": "amorphous SiO₂/largely crystalline HfO₂ with an oxide layer of 75% V and 25% Y", "family": "dipole layers between amorphous silica and largely crystalline hafnia", "design": {"dopant": "V", "codopant": "Y", "share": 25}, "added_cations_1e14_per_cm2": {"V": 5.44, "Y": 1.81}, "method": "Learned potentials made this structure. NEP89 quenched the two films, and PET-MAD relaxed them, and then, with every mass set to 25 u, melted the middle of the stack at 5000 K, held it at 3200 K for 4.5 ps, cooled it to 1400 K in 9 ps and then to 100 K, and relaxed it. r²SCAN at 500 eV (PAW, Γ point, dipole correction) then relaxed it for up to 12 steps, towards 0.12 eV/Å. Atoms tagged 0 stayed where the potentials put them, and those tagged 2 moved as one body. The undoped stacks' and crystalline oxides' values were calculated beforehand in the DFT code, with the same PAW files. A threshold shift is the vacuum step of a blank, which is the same stack with a layer of HfO₂, less this stack's.", "check_against_measurements": "This method missed its check: for six elements, differences between mean shifts were 0.32 V off, where 0.25 was allowed and predicting no change gives 0.44. That supports a large change's direction, and not its size. The other quantities are unchecked. No measured shift was compared for V. Measured with Y alone, in other stacks: −0.14 V for 0.1 nm of its oxide, and −0.22 V for 0.7 nm (Zheng et al., IEEE Transactions on Electron Devices, 2022).", "limits": "There is no silicon channel, gate metal or fixed charge, and the layer was put at the interface by hand. The potentials have no explicit long-range electrostatics. PET-MAD's energies favour large dipoles more than r²SCAN's do, so it probably exaggerates differences between layers. The slab's free faces can set its gap. The melt's height is fixed by an assumed volume for each oxide, which the added thickness mostly repeats.", "note": "This is one small glass. Its step scatters from glass to glass by 0.6 to 1.2 V, depending on the layer, so only the mean of many is a prediction. A state's shares are as the DFT code divides it among the atoms, and another division would give other shares.", "zero_of_the_shifts": "The blank only adds HfO₂ to HfO₂, which should shift nothing, yet its vacuum step lies 0.26 ± 0.05 V from that of the stack with no layer, for an unknown cause. So the zero of these shifts is unsure by about that much, and those from the blank were mostly more negative than the measured ones.", "threshold_shift_of_all_cells_V": {"mean": -0.318, "standard_error": 0.074, "cells": 126, "mean_from_the_stack_with_no_layer": -0.05}, "r2SCAN": {"vacuum_step_hafnia_less_silica_eV": -0.924, "slab_gap_eV": 2.011, "highest_filled_state_shares": {"O": 0.94, "Si": 0.0, "Hf": 0.04, "V": 0.01, "Y": 0.01}, "lowest_empty_state_shares": {"O": 0.24, "Si": 0.01, "Hf": 0.01, "V": 0.73, "Y": 0.01}, "threshold_shift_V": -0.971, "largest_force_left_eV_per_angstrom": 0.114, "dopants": {"V": {"effective_coordination_number": 3.97, "oxygen_bond_angstrom": 1.734, "share_of_its_oxygens_on_Si": 0.24, "share_of_its_oxygens_on_Hf": 0.56}, "Y": {"effective_coordination_number": 5.6, "oxygen_bond_angstrom": 2.275, "share_of_its_oxygens_on_Si": 0.4, "share_of_its_oxygens_on_Hf": 0.5}}, "Si_O_Si_bridges": 41, "oxygens_on_one_Si": 14, "O_O_bonds": 0}, "structure_from_the_learned_potentials": {"cell_angstrom": [10.5, 10.5, 30.0], "elements": "O O O O Si Si O Si Si Si Si O O Si O O O O Si O O O Si O O O Si Si O Si Si Si Si O O O O Si O O O Si O Si O O O O Si O O O O O O Si Si O Si O O O O O Si O O O O Si O O Hf O O O O O O O O O O O O O O Hf O Hf O Hf O O Hf O O O O O Hf Hf O Hf O O O O O Hf O Hf Hf Hf O Hf O Hf O Hf O O O O O O Hf Hf Hf O Hf O O O Hf Hf Hf O O O O Hf Hf O V V O V O Y V O O O O O O O O O O O O V O O O O V Y", "tags": "11100110101111110100100100100100010101110111101110000011010011101010010111211112112221122211221212112121222222211222121212121112221211212112111211111111111111111111111111", "positions_angstrom": [[1.712, 3.108, 10.813], [0.544, 3.061, 13.325], [0.947, 5.452, 11.341], [1.158, 9.436, 7.373], [10.282, 9.322, 8.179], [7.415, 4.695, 11.47], [3.137, 6.372, 13.911], [3.871, 9.848, 6.687], [1.018, 2.194, 12.009], [7.702, 5.45, 6.638], [4.079, 0.122, 9.51], [0.036, 6.259, 13.66], [4.681, 7.381, 11.182], [10.135, 6.09, 12.126], [3.703, 9.29, 12.759], [10.164, 1.634, 11.296], [6.388, 6.367, 6.439], [1.29, 8.957, 11.952], [8.786, 3.986, 9.032], [4.925, 8.612, 6.517], [10.303, 4.394, 9.332], [4.45, 1.598, 9.008], [5.206, 7.167, 7.2], [9.34, 9.823, 12.188], [5.641, 7.363, 8.765], [8.546, 9.056, 5.599], [2.049, 7.944, 18.444], [4.771, 2.083, 7.495], [7.656, 3.997, 5.904], [1.252, 4.484, 10.028], [1.164, 9.407, 5.761], [3.706, 4.853, 8.095], [9.131, 0.048, 6.002], [4.689, 5.087, 9.427], [3.899, 6.18, 7.16], [7.966, 3.647, 10.368], [9.299, 10.493, 7.632], [8.972, 0.89, 12.115], [5.55, 7.476, 13.697], [9.356, 4.758, 18.594], [9.624, 7.906, 7.718], [10.317, 8.911, 11.292], [7.962, 7.866, 16.062], [6.146, 0.268, 11.462], [5.508, 10.15, 10.099], [0.422, 7.996, 5.353], [2.9, 0.024, 10.566], [8.733, 5.201, 12.301], [5.41, 6.436, 10.056], [3.931, 3.467, 7.263], [6.352, 2.299, 7.363], [4.395, 0.877, 6.452], [0.125, 0.099, 5.296], [2.744, 9.601, 5.502], [10.062, 1.756, 16.006], [2.473, 10.053, 12.037], [9.46, 7.758, 6.083], [9.723, 7.415, 11.312], [7.792, 2.586, 6.709], [8.871, 6.288, 5.863], [6.3, 4.011, 12.399], [7.573, 0.99, 11.314], [4.281, 10.49, 18.464], [8.246, 1.367, 5.72], [9.149, 8.037, 17.126], [8.867, 2.793, 7.921], [5.109, 1.388, 12.059], [2.251, 5.004, 8.794], [7.91, 5.144, 8.244], [5.022, 8.371, 12.448], [3.472, 9.816, 8.275], [10.423, 9.419, 9.765], [0.634, 0.465, 17.718], [10.033, 6.742, 16.556], [1.61, 9.416, 24.702], [5.721, 5.795, 20.392], [1.509, 0.544, 19.584], [5.394, 9.515, 20.456], [7.14, 3.921, 19.736], [6.853, 5.917, 24.704], [3.073, 9.354, 21.16], [5.236, 5.274, 15.293], [1.925, 7.665, 22.885], [9.668, 9.42, 24.652], [9.664, 5.924, 24.659], [8.589, 2.26, 21.028], [3.26, 2.525, 21.086], [5.705, 0.668, 24.273], [4.455, 4.175, 22.692], [8.297, 5.921, 23.183], [1.427, 3.791, 18.573], [4.583, 7.512, 20.553], [4.455, 0.668, 22.687], [7.181, 4.17, 22.889], [7.346, 5.916, 18.989], [7.18, 0.669, 22.888], [10.389, 4.35, 15.481], [4.411, 5.928, 24.65], [8.461, 6.018, 20.962], [0.491, 5.575, 20.618], [5.709, 4.169, 24.276], [3.848, 0.491, 20.388], [7.179, 7.669, 22.891], [5.132, 3.825, 20.563], [1.928, 0.668, 22.885], [9.707, 0.669, 22.698], [9.667, 2.419, 24.653], [6.854, 9.419, 24.704], [1.926, 4.171, 22.879], [3.043, 9.417, 23.169], [4.412, 9.42, 24.642], [10.353, 0.908, 20.695], [0.465, 5.091, 17.352], [0.462, 0.667, 24.28], [9.706, 4.171, 22.7], [5.705, 7.668, 24.277], [9.951, 9.426, 17.211], [0.463, 4.168, 24.28], [6.218, 7.7, 19.014], [0.46, 7.666, 24.283], [9.29, 9.495, 20.958], [1.609, 5.914, 24.703], [7.341, 10.323, 18.839], [1.61, 2.421, 24.696], [3.579, 7.813, 18.921], [5.636, 1.855, 20.179], [6.344, 3.624, 16.232], [3.046, 5.919, 23.171], [8.295, 9.419, 23.181], [4.412, 2.42, 24.641], [9.449, 4.188, 20.532], [6.854, 2.419, 24.7], [6.263, 9.419, 12.341], [1.714, 6.525, 17.802], [8.297, 2.419, 23.179], [9.891, 7.628, 20.526], [3.044, 2.42, 23.167], [4.525, 3.009, 16.931], [0.538, 2.867, 20.863], [9.708, 7.666, 22.698], [0.975, 8.244, 19.602], [2.045, 4.248, 20.432], [7.477, 1.84, 19.238], [4.454, 7.667, 22.689], [5.963, 9.424, 18.693], [4.467, 6.7, 14.846], [5.708, 2.478, 14.547], [3.914, 9.524, 16.754], [8.825, 7.495, 18.705], [8.613, 6.016, 15.102], [2.948, 3.26, 17.442], [3.58, 3.506, 13.23], [3.729, 0.035, 15.573], [5.695, 9.365, 16.954], [7.116, 5.283, 17.117], [2.094, 9.299, 17.449], [3.786, 4.013, 19.114], [2.332, 4.379, 16.267], [3.919, 7.813, 16.048], [8.91, 1.579, 13.577], [7.186, 2.347, 17.416], [2.168, 1.772, 17.152], [8.09, 3.637, 15.018], [5.097, 2.86, 13.069], [3.213, 5.851, 21.094], [6.788, 5.994, 10.765], [1.899, 0.964, 12.632], [9.595, 1.245, 18.861], [9.594, 2.744, 14.79], [1.75, 4.742, 14.13]]}, "structure_after_r2SCAN": {"cell_angstrom": [10.5, 10.5, 30.0], "elements": "O O O O Si Si O Si Si Si Si O O Si O O O O Si O O O Si O O O Si Si O Si Si Si Si O O O O Si O O O Si O Si O O O O Si O O O O O O Si Si O Si O O O O O Si O O O O Si O O Hf O O O O O O O O O O O O O O Hf O Hf O Hf O O Hf O O O O O Hf Hf O Hf O O O O O Hf O Hf Hf Hf O Hf O Hf O Hf O O O O O O Hf Hf Hf O Hf O O O Hf Hf Hf O O O O Hf Hf O V V O V O Y V O O O O O O O O O O O O V O O O O V Y", "tags": "11100110101111110100100100100100010101110111101110000011010011101010010111211112112221122211221212112121222222211222121212121112221211212112111211111111111111111111111111", "positions_angstrom": [[1.785, 2.991, 10.717], [0.712, 2.946, 13.254], [1.067, 5.317, 11.347], [1.158, 9.436, 7.373], [10.282, 9.322, 8.179], [7.484, 4.685, 11.477], [3.408, 6.15, 14.03], [3.871, 9.848, 6.687], [1.148, 2.066, 11.935], [7.702, 5.45, 6.638], [4.204, 0.084, 9.478], [0.223, 6.092, 13.654], [4.699, 7.309, 11.192], [10.271, 5.97, 12.133], [3.788, 9.158, 12.863], [10.297, 1.475, 11.258], [6.388, 6.367, 6.439], [1.431, 8.844, 11.884], [8.786, 3.986, 9.032], [4.925, 8.612, 6.517], [10.312, 4.359, 9.354], [4.45, 1.598, 9.008], [5.206, 7.167, 7.2], [9.481, 9.67, 12.217], [5.641, 7.363, 8.765], [8.546, 9.056, 5.599], [2.645, 7.616, 18.52], [4.771, 2.083, 7.495], [7.656, 3.997, 5.904], [1.29, 4.398, 10.004], [1.164, 9.407, 5.761], [3.706, 4.853, 8.095], [9.131, 0.048, 6.002], [4.715, 5.07, 9.407], [3.899, 6.18, 7.16], [7.972, 3.621, 10.358], [9.299, 10.493, 7.632], [9.125, 0.739, 12.114], [5.729, 7.373, 13.662], [9.901, 4.459, 18.641], [9.624, 7.906, 7.718], [10.442, 8.798, 11.272], [8.466, 7.619, 16.217], [6.288, 0.178, 11.37], [5.697, 10.161, 9.943], [0.422, 7.996, 5.353], [3.14, -0.12, 10.624], [8.836, 5.147, 12.273], [5.447, 6.406, 10.049], [3.931, 3.467, 7.263], [6.352, 2.299, 7.363], [4.395, 0.877, 6.452], [0.125, 0.099, 5.296], [2.744, 9.601, 5.502], [10.392, 1.548, 15.906], [2.612, 9.926, 12.058], [9.46, 7.758, 6.083], [9.892, 7.291, 11.298], [7.792, 2.586, 6.709], [8.871, 6.288, 5.863], [6.388, 3.988, 12.414], [7.744, 0.843, 11.29], [4.865, 10.184, 18.511], [8.246, 1.367, 5.72], [9.716, 7.756, 17.208], [8.867, 2.793, 7.921], [5.287, 1.313, 11.991], [2.251, 5.004, 8.794], [7.91, 5.144, 8.244], [5.101, 8.268, 12.465], [3.472, 9.816, 8.275], [10.459, 9.366, 9.762], [1.222, 0.136, 17.788], [10.572, 6.479, 16.573], [2.306, 9.071, 24.743], [6.346, 5.483, 20.396], [2.037, 0.193, 19.616], [6.076, 9.204, 20.457], [7.742, 3.594, 19.76], [7.549, 5.572, 24.746], [3.771, 9.012, 21.184], [5.698, 5.103, 15.279], [2.621, 7.32, 22.926], [10.364, 9.076, 24.693], [10.36, 5.58, 24.7], [9.194, 1.925, 21.05], [3.917, 2.192, 21.119], [6.401, 0.323, 24.314], [5.151, 3.83, 22.733], [8.993, 5.576, 23.224], [1.964, 3.511, 18.592], [5.221, 7.212, 20.58], [5.151, 0.323, 22.728], [7.877, 3.825, 22.93], [7.949, 5.59, 19.027], [7.876, 0.324, 22.93], [10.742, 4.132, 15.512], [5.107, 5.583, 24.691], [9.09, 5.677, 21.016], [1.112, 5.237, 20.632], [6.405, 3.824, 24.317], [4.559, 0.177, 20.469], [7.875, 7.325, 22.932], [5.724, 3.521, 20.566], [2.624, 0.323, 22.926], [10.403, 0.324, 22.74], [10.363, 2.074, 24.694], [7.55, 9.075, 24.746], [2.622, 3.827, 22.92], [3.739, 9.072, 23.21], [5.108, 9.075, 24.683], [10.907, 0.586, 20.721], [0.964, 4.822, 17.374], [1.158, 0.322, 24.321], [10.402, 3.827, 22.741], [6.401, 7.324, 24.318], [10.52, 9.135, 17.27], [1.159, 3.823, 24.321], [6.842, 7.4, 19.01], [1.156, 7.321, 24.324], [9.872, 9.159, 21.009], [2.305, 5.569, 24.744], [7.931, 10.034, 18.745], [2.306, 2.076, 24.737], [4.189, 7.471, 18.957], [6.271, 1.537, 20.193], [6.768, 3.386, 16.227], [3.742, 5.574, 23.212], [8.991, 9.074, 23.222], [5.108, 2.075, 24.682], [10.064, 3.856, 20.579], [7.55, 2.074, 24.741], [6.315, 9.317, 12.23], [2.249, 6.219, 17.866], [8.993, 2.074, 23.22], [10.506, 7.294, 20.586], [3.74, 2.076, 23.208], [4.957, 2.74, 16.882], [1.162, 2.527, 20.881], [10.404, 7.321, 22.74], [1.605, 7.919, 19.709], [2.655, 3.917, 20.457], [8.071, 1.559, 19.19], [5.15, 7.323, 22.73], [6.57, 9.1, 18.67], [4.81, 6.48, 14.874], [5.985, 2.32, 14.492], [4.451, 9.265, 16.84], [9.443, 7.176, 18.774], [9.0, 5.793, 15.205], [3.388, 2.976, 17.417], [3.75, 3.322, 13.261], [4.247, -0.221, 15.662], [6.222, 9.029, 16.946], [7.59, 4.992, 17.162], [2.665, 8.979, 17.539], [4.35, 3.678, 19.11], [2.731, 4.073, 16.234], [4.362, 7.536, 16.136], [9.113, 1.416, 13.57], [7.637, 2.107, 17.393], [2.616, 1.482, 17.108], [8.415, 3.502, 14.964], [5.294, 2.736, 13.062], [3.884, 5.484, 21.125], [6.834, 5.97, 10.756], [2.025, 0.852, 12.593], [10.161, 0.966, 18.864], [9.906, 2.557, 14.742], [1.984, 4.57, 14.118]]}, "run_times": ["melt and quench of 2 cells with the learned potential PET-MAD, 64 runs (170 atoms): 2,615 to 6,395 s each on 4 vCPUs (AMD EPYC, Intel Xeon).", "r²SCAN relaxation, 128 runs (170 atoms): 99 to 728 s each on 16 vCPUs (AMD EPYC, Intel Xeon).", "HSE06 single point, 4 runs (170 atoms): 606 to 1,028 s each on 16 vCPUs (AMD EPYC, Intel Xeon)."]}